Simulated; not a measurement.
{"formula": "Ba2CdTeO6", "space_group": "R-3", "property": "relaxed structure and formation energy", "method": {"name": "r²SCAN", "program": "dft", "known_error": "On oxides and halides in our tests, it missed measured formation enthalpies by 0.07 eV per atom and volumes by 1% on average. Its competing phases and elements may have used any of our builds. Put on one zero, their energies agreed within 0.13 meV per atom in nine of ten, but about one magnetic run in fifty ended in another state."}, "notes": ["A learned potential took the relaxation's first steps, and DFT finished it. No distortion of lower symmetry was looked for, except any that an order of spins or orbitals brings, so the crystal may be unstable against one.", "The values with spin–orbit coupling rest on a further run, with no atom moved. All the others leave it out.", "The hull is built from a list of measured and predicted phases of these elements, in the same method. Most of those were relaxed by a learned potential and then loosely by DFT, which in a few left the potential's cell as it was.", "The formation energy is relative to bcc Ba, hcp Cd, trigonal Te and O₂ molecules.", "The gap of an oxide of Zn, Cd, In or tetravalent Sn in r²SCAN is often half the real one."], "structure": {"cell": {"a": 5.926, "c": 14.474}, "sites": [["Ba", "6c", 0, 0, 0.25], ["Cd", "3a", 0, 0, 0], ["Te", "3b", 0, 0, 0.5], ["O", "18f", 0.0267, 0.493, 0.2437]], "relaxed_in": "r²SCAN", "before_relaxation": {"source": "a calculated one, made by putting other elements into a structure from the Materials Project or the Crystallography Open Database and relaxing it with the learned potential PET-OMat", "space_group": "R-3", "cell": {"a": 6.029, "c": 14.576}, "sites": [["Ba", "6c", 0, 0, 0.2502], ["Cd", "3a", 0, 0, 0], ["Te", "3b", 0, 0, 0.5], ["O", "18f", 0.0288, 0.4793, 0.2443]]}}, "values": {"formation_energy_eV_per_atom": -2.171, "energy_above_hull_meV_per_atom": 0, "cohesive_energy_eV_per_atom": 4.62, "band_gap_eV": 1.93, "gap_is_direct": true, "least_direct_gap_eV": 1.93, "density_g_per_cm3": 6.91, "volume_Å3_per_atom": 14.67, "magnetic_order": "none", "formation_energy_with_spin_orbit_eV_per_atom": -2.163, "band_gap_with_spin_orbit_eV": 1.93, "least_direct_gap_with_spin_orbit_eV": 1.93, "dimensions_of_bonding": 3, "is_polar": false, "nearest_neighbours_Å": {"Te–O": 1.93, "Cd–O": 2.26, "Ba–O": 2.85}, "neighbours": {"Ba": "12 O at 2.85 to 3.09 Å [BaO₁₂ cuboctahedron]", "Cd": "6 O at 2.26 Å [CdO₆ octahedron]", "Te": "6 O at 1.93 Å [TeO₆ octahedron]", "O": "1 Te at 1.93 Å, 1 Cd at 2.26 Å (Te–O–Cd 173°) and 4 Ba at 2.85 to 3.09 Å"}, "shortest_distances_of_other_pairs_Å": {"Ba–Cd": 3.62}, "lowest_mixture_of_other_formulas": [{"formula": "Ba3TeO6", "space_group": "P-1", "share_of_atoms": 0.667, "formation_energy_eV_per_atom": -2.497, "structure_is_by_analogy": true}, {"formula": "Cd3TeO6", "space_group": "R-3", "share_of_atoms": 0.333, "formation_energy_eV_per_atom": -1.315, "structure_is_from": "OQMD"}], "energy_above_that_mixture_meV_per_atom": -68}, "measured": ["Measured on Ba2CdTeO6 (I4/m): band gap 3.3 eV (powder, diffuse reflectance)."], "notes_on_the_results": {"notes": ["Through its 12 O, Ba shares faces with 6 Ba, 4 Cd and 4 Te, and corners with 12 Ba. Through its 6 O, Cd shares faces with 8 Ba, and corners with 6 Te. Through its 6 O, Te shares faces with 8 Ba, and corners with 6 Cd.", "Another structure of this formula, one from OQMD in space group Fm-3m, is level with the crystal, and has nearly the same volume.", "No moments survive from a start with parallel spins.", "The band gap is direct, at Γ."]}, "run_times": {"relaxation_and_ground_state": ["The learned potential PET-MAD, first guess at the structure, which DFT may not use (10 atoms): 12 s on 4 vCPUs (Intel Xeon).", "r²SCAN single point, 2 runs (10 atoms): 5 s (50 k-points) and 7 s (4×4×4 k-mesh, spin-polarised) on 4 vCPUs.", "r²SCAN relaxation, 2 runs (10 atoms): 7 s (4×4×4 k-mesh, 6 steps) and 15 s (7×7×7 k-mesh, 2 steps) on 4 vCPUs.", "r²SCAN single point with band energies, 2 runs (10 atoms, 4×4×4 k-mesh): 6 s (bands at 18 k-points) and 13 s (bands at 80 k-points) on 4 vCPUs (Intel Xeon).", "r²SCAN+SOC single point with band energies (10 atoms, 50 k-points, bands at 7 k-points): 10 s on 4 vCPUs (AMD EPYC 9R45).", "Together these used 5.0 vCPU-minutes."]}}